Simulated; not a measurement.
{"property": "capture of carriers at a defect's level", "host": "β-Si₃N₄", "formula": "Si3N4", "space_group": "P6_3/m", "defect": "Si on a site of N next to Si on a site of N", "symbol": "Si_N–Si_N", "level": "(-1/-2)", "lies_on": "site 2 of N's 2 kinds (3 Si at a mean 1.74 Å in the crystal) and site 2 of N's 2 kinds (3 Si at a mean 1.74 Å in the crystal)", "method": "Every value is calculated by DFT, and not measured, in our plane-wave PAW DFT code. Each is under its method's name: the screened hybrid HSE06; DD-r²SCAN, which is r²SCAN with a share of 1/ε∞ = 0.248 of unscreened exact exchange; the middle-range hybrid HISS; or plain r²SCAN, whose gap is too narrow. The cell has 168 sites, on r²SCAN's lattice, with one mean-value k-point and smooth cutoffs centred on 480 eV (HSE06 and HISS) and 510 eV (DD-r²SCAN and r²SCAN). Each charge's start came from a search of many sites, shapes and spins in r²SCAN and HSE06, on an earlier build. HSE06 relaxed those starts. To find two states that a downhill path joins, one charge's structure is then given the other charge and relaxed. Each method relaxed both states at those spins, and followed each along the line through the minima, with closed shells kept unpolarised. Lower electronic states were searched for at both minima's structures, and not at the other points. The points take a looser SCF tolerance than the default, which moved a test's energy by under 0.2 meV. Where the carrier leaves its orbital on the defect, the difference of the two curves is extended as a straight line. Levels have Kumagai and Oba's correction (Phys. Rev. B 89, 195205), and count from that method's own band edges. The ions beyond the cell are added, as a second vibration that a point charge displaces, to the relaxation energies, Huang–Rhys factors, light, barriers and cross-sections. Cross-sections follow Alkauskas, Yan and Van de Walle (Phys. Rev. B 90, 075202), on each method's anharmonic curves. All take HSE06's electron–phonon coupling with the bands within 26 meV of the edge, uncorrected for the cell's charge, and a point charge's Sommerfeld factor at HSE06's harmonic mean mass. That analysis is by our own code. There is no spin–orbit coupling, dispersion term, vibrational entropy or narrowing of the gap by vibrations.", "lab_check": {"result": "This kind missed most of the marks that were set before it was compared with measurements. Only its levels passed. The figures are HSE06's, mostly for Si, Ge and GaN, and no gate oxide or silicon nitride was checked.", "levels": "Passed in HSE06 and DD-r²SCAN, and missed in the other two. 55 of 57 were found, and missed by 0.13 eV on average (10% of the gap), and by up to 0.67. DD-r²SCAN's missed by 0.13, HISS's by 0.18 and r²SCAN's by 0.28. Differences within a host missed by 0.14 eV, which is 90% of their mean size, though those over 0.2 eV had the right sign in 93% of pairs. The only three in oxides (Ga₂O₃ and ZnO) were all about 0.4 eV too shallow (34 to 71% of their depth). HSE06's gaps of GaN and AlN are 8% too narrow, and the other hybrids' 5 to 16% too wide. Oxides' gaps may be further off.", "relaxation_energies": "Missed. 20 were too large by 0.17 eV on average (53% of the measured mean), as an offset and not a factor, and the other hybrids' were larger still. In GaN about 0.07 eV of that comes from how the measured ones are defined. Changes within a host were good to 28%, and those over 0.1 eV had the right sign in 96% of pairs. Ten phonon energies were 37% too low, largely as they leave out the ions beyond the cell.", "light": "Missed. All 16 energies were too low, by 0.45 eV on average (17%; DD-r²SCAN's missed by 12% and HISS's by 11%) and by up to 1.3 in ZnO, though changes over 0.2 eV within a host all had the right sign. Ten widths in GaN were within 11% on average, but their order was unreliable.", "cross_sections": "Missed badly. 30 of 44 got a value. The 16 that release under three times their relaxation energy were off by a median factor of 10, and by up to 10⁵. The other 14 were off by a median factor of about 6,000, and by up to 10¹⁰ or more, nearly all too low, as were all 7 at attractive centres.", "barriers": "Missed. The cross-sections' own had a value for only 11, which missed by 0.02 eV on average, or as much as their size. Of the 16 classical barriers on the curves, 8 were under 0.1 eV, and the rest were 0.12 to 2.3 eV. So a high barrier or a small cross-section here doesn't show that the real capture is slow."}, "known_error": "A random sample, of 69 levels of 25 defects, was repeated in HSE06 in a cell about twice as large, at one k-point. In gaps over 2 eV the levels moved by 0.3% of the gap on average, the relaxation energies by 1.5% of their mean and the barriers by 5% of theirs. In narrower gaps those were 1.3%, 7% and 27%, the last mostly in a few cases. Cross-sections typically moved under twofold, but at worst by over 10⁵ (in Ge). By the later, fuller set of those repeats, about one in nine distances between the minima, and one in seven Huang–Rhys factors, moved by 10% or more. Searching 26 crossings in all coordinates changed their barriers by about 20% of their mean, and lowered 5 by over 0.1 eV. In a small cell, VASP's HSE06 repeated 172 sums of the two relaxation energies to 0.3% of their mean in the wider gaps, and to 0.5% in the narrower. In one more it ended in another electronic state, and was 55% higher. A barrier that rests on an extended curve is rough. Searching 61 defects again, with three times the random moves, found a lower state at 7 of their 183 stable charges (4%).", "definitions": "Q is the mass-weighted distance along the straight line from the higher charge's minimum (x = 0) to the lower's (x = 1). A charge's relaxation energy is its energy at the other's structure above its own minimum. Its phonon energy is from the cell's curvature along Q about that minimum, and its Huang–Rhys factor counts the phonons in its relaxation. A barrier on the curves is the least classical energy at which the two states meet, with the carrier at its band's edge. Tunnelling or a crossing off the line can make a real activation energy far lower, and a repulsive centre's field adds to it. Marcus's is (released − λ)²/4λ, for the mean relaxation energy λ, where the two are within twofold. A capture is inverted if it releases more than the final charge's relaxation energy. Light's energies are vertical ones, between the level and that band's edge. They're given where they lie in the gap and both charges keep the carrier on the defect, and don't show that it glows. A width is at half height, for a Gaussian. It takes one vibration along the line for all those in the cell, and so is narrower than they would give wherever soft and stiff ones both take part. A cross-section is for direct capture by many phonons alone, into one final structure, and is the coefficient over √(3kT/m), with the density-of-states mass. It leaves out capture through excited or hydrogen-like states, other vibrations, Auger capture and light, so a real one can be far larger. The carrier is taken to be in its band, though many oxides trap holes by themselves. A host's atom between the sites, with an empty site beside it, has sometimes just swung aside by about 1 Å, with its bonds whole. A small v is a vacancy.", "notes_with_values_in_HSE06_unless_they_name_another_method": ["Some of these results are doubtful; see the notes after them."], "band_gap_eV": {"HSE06": 5.77, "DD-r²SCAN": 6.95, "HISS": 6.62, "r²SCAN": 4.99}, "level_above_valence_band_eV": {"HSE06": 3.52, "DD-r²SCAN": 4.13, "HISS": 4.03, "r²SCAN": 2.97}, "distance_between_the_minima_u½Å": {"HSE06": 1.66, "DD-r²SCAN": 1.69, "HISS": 1.68, "r²SCAN": 1.67}, "longest_move_of_an_atom_Å": {"HSE06": 0.14, "DD-r²SCAN": 0.14, "HISS": 0.14, "r²SCAN": 0.14}, "part_of_each_relaxation_energy_from_ions_beyond_the_cell_eV": 0.21, "states": [{"charge": -1, "net_spin_μB": 1, "structure_in_HSE06": "One Si lies between the sites, with 4 Si at 2.17 to 2.63 Å. One Si lies between the sites, with 4 Si at 2.17 to 2.63 Å. A 3-fold site of N is empty, 1.14 Å from the Si and 2.99 Å from the Si. A 3-fold site of N is empty, 2.99 Å from the Si and 1.14 Å from the Si. The two empty sites are 2.91 Å apart. Those two atoms are 2.63 Å apart.", "relaxation_energy_eV": {"HSE06": 0.7, "DD-r²SCAN": 0.73, "HISS": 0.74, "r²SCAN": 0.69}, "phonon_energy_meV": {"HSE06": 40, "DD-r²SCAN": 41, "HISS": 41, "r²SCAN": 39}, "Huang_Rhys_factor": {"HSE06": 14.0, "DD-r²SCAN": 14.0, "HISS": 14.0, "r²SCAN": 14.0}}, {"charge": -2, "net_spin_μB": 0, "structure_in_HSE06": "One Si lies between the sites, with 3 Si at 2.15 to 2.20 Å. One Si lies between the sites, with 3 Si at 2.15 to 2.20 Å. A 3-fold site of N is empty, 1.10 Å from the Si and 3.09 Å from the Si. A 3-fold site of N is empty, 3.10 Å from the Si and 1.10 Å from the Si. The two empty sites are 2.91 Å apart. Those two atoms are 2.89 Å apart.", "relaxation_energy_eV": {"HSE06": 0.73, "DD-r²SCAN": 0.77, "HISS": 0.79, "r²SCAN": 0.72}, "phonon_energy_meV": {"HSE06": 40, "DD-r²SCAN": 41, "HISS": 42, "r²SCAN": 40}, "Huang_Rhys_factor": {"HSE06": 15.0, "DD-r²SCAN": 15.0, "HISS": 15.0, "r²SCAN": 14.0}}], "electron_capture": {"reaction": "Si_N–Si_N(-1) + e⁻ → Si_N–Si_N(-2)", "centre": "repulsive", "energy_released_eV": {"HSE06": 2.25, "DD-r²SCAN": 2.82, "HISS": 2.59, "r²SCAN": 2.02}, "Marcus's_barrier_eV": {"HSE06": 0.81, "DD-r²SCAN": 1.43, "HISS": 1.1, "r²SCAN": 0.61}, "emitted_light_eV": {"HSE06": 1.52, "DD-r²SCAN": 2.05, "HISS": 1.81, "r²SCAN": 1.3}, "its_width_at_0_K_eV": {"HSE06": 0.51, "DD-r²SCAN": 0.52, "HISS": 0.53, "r²SCAN": 0.51}, "absorbed_light_that_frees_the_carrier_eV": {"HSE06": 2.95, "DD-r²SCAN": 3.56, "HISS": 3.33, "r²SCAN": 2.71}, "doubts_on_the_cross_section": "In HSE06 the capture releases over three times its relaxation energy, where one vibration gives far too little, and other routes usually take over. The coupling along the line is very weak, as it is where symmetry forbids it, so other vibrations, or a band just past the edge, may carry the capture.", "direct_multiphonon_cross_section_at_300_K_cm²": {"HSE06": "under 1e-24", "DD-r²SCAN": "under 1e-24", "HISS": "under 1e-24", "r²SCAN": 4.9e-24}, "in_HSE06": {"coupling_eV_per_u½Å": 0.0027, "coupling_taken_at": "Si_N–Si_N(-2)", "Sommerfeld_factor_at_300_K": 0.0019}}, "hole_capture": {"reaction": "Si_N–Si_N(-2) + h⁺ → Si_N–Si_N(-1)", "centre": "attractive", "energy_released_eV": {"HSE06": 3.52, "DD-r²SCAN": 4.13, "HISS": 4.03, "r²SCAN": 2.97}, "barrier_rests_on_an_extended_curve_in": "HSE06, DD-r²SCAN, HISS and r²SCAN", "barrier_on_the_curves_eV": {"HSE06": "over 2.5", "DD-r²SCAN": "over 2.5", "HISS": "over 2.5", "r²SCAN": "over 2.5"}, "Marcus's_barrier_eV": {"HSE06": "over 2.5", "DD-r²SCAN": "over 2.5", "HISS": "over 2.5", "r²SCAN": 1.83}, "emitted_light_eV": {"HSE06": 2.81, "DD-r²SCAN": 3.39, "HISS": 3.3, "r²SCAN": 2.28}, "its_width_at_0_K_eV": {"HSE06": 0.49, "DD-r²SCAN": 0.49, "HISS": 0.49, "r²SCAN": 0.49}, "absorbed_light_that_frees_the_carrier_eV": {"HSE06": 4.25, "DD-r²SCAN": 4.9, "HISS": 4.82, "r²SCAN": 3.69}, "doubts_on_the_cross_section": "In HSE06 the capture releases over three times its relaxation energy, where one vibration gives far too little, and other routes usually take over. An attractive centre often captures much faster through its hydrogen-like states.", "direct_multiphonon_cross_section_at_300_K_cm²": {"HSE06": "under 1e-24", "DD-r²SCAN": "under 1e-24", "HISS": "under 1e-24", "r²SCAN": "under 1e-24"}, "in_HSE06": {"coupling_eV_per_u½Å": 0.026, "coupling_taken_at": "Si_N–Si_N(-1)", "Sommerfeld_factor_at_300_K": 41.0}}, "agreement_between_methods": {"the_level_lies": {"in the gap's upper half": "HSE06, DD-r²SCAN, HISS and r²SCAN"}, "the_lower_barrier_on_the_curves_is": {"the electron's": "HSE06, DD-r²SCAN, HISS and r²SCAN"}, "the_electron's_capture_is": {"inverted": "HSE06, DD-r²SCAN, HISS and r²SCAN"}, "the_hole's_capture_is": {"inverted": "HSE06, DD-r²SCAN, HISS and r²SCAN"}, "range_of_λ_among_the_hybrids_as_percent_of_its_mean": 6}, "atoms_in_HSE06": {"orbital_that_takes_the_carrier": "By Löwdin's projections at x = 0.5 and one k-point, which can make like atoms differ, it has 21% on Si5 (mostly p), 18% on Si2 (mostly p), 18% on Si1 (mostly p), 9% on Si3 (mostly p) and 9% on Si4 (mostly p), and 2% on the half of the atoms that is furthest from the defect.", "columns": "atom | place at x = 0, in Å from the defect's middle | move to x = 1, in Å | moments at x = 0 and 1, in μB", "nearest_atoms": ["Si1 | 0.56 -0.07 1.31 | -0.03 0.04 0.13 | 0.15 0.00", "Si2 | 0.56 -0.07 -1.31 | -0.03 0.03 -0.13 | 0.15 0.00", "Si3 | -0.51 1.06 -2.93 | 0.00 -0.03 -0.07 | 0.12 0.00", "Si4 | -0.51 1.06 2.94 | 0.00 -0.03 0.07 | 0.12 0.00", "Si5 | -0.56 1.35 0.00 | 0.08 -0.07 0.00 | 0.17 0.00", "Si6 | -0.39 -2.02 -1.42 | 0.01 0.04 0.00 | 0.02 0.00", "Si7 | -0.39 -2.02 1.42 | 0.01 0.04 0.00 | 0.02 0.00", "N1 | 0.77 2.26 2.98 | -0.03 0.03 0.02 | 0.01 0.00", "N2 | -2.04 2.18 0.00 | 0.04 -0.04 0.00 | 0.03 0.00"]}, "curves_in_HSE06": {"columns": "x | Q in u½Å | the cell's energy in eV above its own minimum, of Si_N–Si_N(-1) | of Si_N–Si_N(-2). Brackets mark a point that the curve leaves out, as one charge's electrons are changing their state there or before it, and a dash one that wasn't obtained.", "points": ["-2.07 | -3.44 | 2.639 | 4.925", "-1.56 | -2.59 | 1.422 | 3.387", "-1.04 | -1.74 | 0.613 | 2.163", "-0.52 | -0.86 | 0.146 | 1.202", "0.00 | 0.00 | 0.000 | 0.527", "0.25 | 0.42 | 0.033 | 0.298", "0.50 | 0.83 | 0.129 | 0.133", "0.75 | 1.25 | 0.286 | 0.034", "1.51 | 2.51 | 1.059 | 0.143", "2.04 | 3.40 | (1.805) | 0.606", "2.58 | 4.29 | – | 1.407", "3.13 | 5.20 | – | 2.609"]}, "host_crystal": {"primitive_cell_Å": ["0.0000 0.0000 -2.9061", "3.8027 -6.5865 0.0000", "-7.6055 0.0000 0.0000"], "supercell_matrix": [[0, 2, 1], [0, 1, -1], [-4, -1, 0]], "nearest_image_Å": 13.2, "means_over_directions_in_r²SCAN": {"optical_permittivity": 4.02, "static_permittivity": 7.75, "mean_longitudinal_optical_phonon_meV": 130}, "masses_of_one_band_and_valley_in_HSE06": {"electron": {"density_of_states": 0.71, "harmonic_mean": 0.47}, "hole": {"density_of_states": 1.0, "harmonic_mean": 0.96}}}, "notes_on_the_results": {"notes_with_values_in_HSE06_unless_they_name_another_method": ["This Si_N–Si_N(-1) lies 1.02 eV above the lowest that was found at that charge, which lies on site 1 of N's 2 kinds (3 Si at a mean 1.73 Å in the crystal) and site 1 of N's 2 kinds (3 Si at a mean 1.73 Å in the crystal). The level between the two charges' lowest states, which needs a change of site, is at 4.54 eV from the valence band's edge.", "Si_N–Si_N(-1) is never the lowest charge (a negative U), by at least 0.42 eV: 0 and -2 are equal at 4.96 eV from the valence band's edge, though their lowest states and its own aren't all on one kind of site."]}, "run_times": ["HSE06 relaxation and search for lower electronic states in our DFT code, 4 runs (168 atoms): 19 to 28 s each on one H100.", "HSE06 in our DFT code: both charges' relaxations, the points of both curves, and the searches for lower electronic states (168 atoms): 115 s on one H100.", "HSE06 relaxation of the perfect supercell, and band edges in the primitive cell, in our DFT code (168 atoms): 27 s on one H200.", "HSE06 electron–phonon couplings with the band edges in our DFT code (168 atoms): 100 s on one H100.", "DD-r²SCAN in our DFT code: both charges' relaxations, the points of both curves, and the searches for lower electronic states (168 atoms): 173 s on one H100.", "DD-r²SCAN relaxation of the perfect supercell, and band edges in the primitive cell, in our DFT code (168 atoms): 17 s on one H200.", "HISS in our DFT code: both charges' relaxations, the points of both curves, and the searches for lower electronic states (168 atoms): 210 s on one H100.", "HISS relaxation of the perfect supercell, and band edges in the primitive cell, in our DFT code (168 atoms): 37 s on one H200.", "r²SCAN in our DFT code: both charges' relaxations, the points of both curves, and the searches for lower electronic states (168 atoms): 515 s on 32 vCPUs (AMD EPYC 9755).", "r²SCAN relaxation of the perfect supercell, and band edges in the primitive cell, in our DFT code (168 atoms): 12 s on 32 vCPUs (AMD EPYC)."]}